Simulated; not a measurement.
{"formula": "C16H11NO2", "space_group": "P-1", "property": "spin–orbit splittings at the band edges", "method": {"name": "r²SCAN with spin–orbit coupling", "program": "dft", "known_error": "In our tests on 11 semiconductors with no atom heavier than tellurium, r²SCAN's split-off energies were typically 5% under the measured ones (in Carrier and Wei, arXiv:cond-mat/0403409), while its gaps are usually too narrow, and its spin splittings have had only one test against measurement (Sakano et al., arXiv:1205.3005)."}, "notes": ["The bands, and so the gap, were made self-consistent with spin–orbit coupling, with no atom moved.", "The crystal has an inversion, which with time reversal keeps every level twofold, so no band's spins are split.", "Coordinates of k are in the reciprocal axes of the conventional cell.", "The remaining notes are on the crystal's structure and ground state.", "In a crystal of molecules, the gap in r²SCAN+rVV10 was typically 35 to 45% narrower than by G₀W₀ in our tests."], "structure": {"cell": {"a": 6.995, "b": 9.397, "c": 9.173, "alpha": 105.44, "beta": 92.91, "gamma": 103.96}, "sites": [["C", "2i", 0.003, 0.133, 0.3508], ["C", "2i", 0.0465, 0.1369, 0.8016], ["C", "2i", 0.0726, 0.7366, 0.6098], ["C", "2i", 0.1135, 0.0009, 0.7638], ["C", "2i", 0.1238, 0.8598, 0.2783], ["C", "2i", 0.1511, 0.2758, 0.9242], ["C", "2i", 0.1842, 0.1257, 0.4249], ["C", "2i", 0.1899, 0.4202, 0.8998], ["C", "2i", 0.2041, 0.2701, 0.0711], ["C", "2i", 0.2371, 0.9896, 0.3899], ["C", "2i", 0.2528, 0.7372, 0.6773], ["C", "2i", 0.2804, 0.5485, 0.0194], ["C", "2i", 0.2991, 0.9976, 0.8296], ["C", "2i", 0.2933, 0.4044, 0.1845], ["C", "2i", 0.3208, 0.2599, 0.5399], ["C", "2i", 0.3672, 0.8692, 0.7879], ["H", "2i", 0.0139, 0.3642, 0.4767], ["H", "2i", 0.1542, 0.4325, 0.7883], ["H", "2i", 0.171, 0.1619, 0.0977], ["H", "2i", 0.1733, 0.7562, 0.2531], ["H", "2i", 0.308, 0.6364, 0.6426], ["H", "2i", 0.3128, 0.6618, 1.0027], ["H", "2i", 0.3351, 0.4044, 0.3002], ["H", "2i", 0.3706, 0.9821, 0.448], ["H", "2i", 0.3921, 0.1008, 0.9096], ["H", "2i", 0.5125, 0.8712, 0.8369], ["H", "2i", 0.4664, 0.6821, 0.294], ["O", "2i", 0.3209, 0.3932, 0.5538], ["O", "2i", 0.4461, 0.2216, 0.6257], ["N", "2i", 0.3323, 0.5418, 0.1592]], "relaxed_in": "r²SCAN+rVV10", "starting_structure": "a measured one from the Crystallography Open Database"}, "values": {"r²SCAN_gap_without_the_coupling_eV": 2.49, "r²SCAN_gap_with_the_coupling_eV": 2.49, "valence_top_at": "Γ", "conduction_bottom_at": "zone-boundary point k = (0.5, 0, 0)", "valence_spin_splitting_meV": 0, "valence_spin_splitting_coefficient_α_eV_Å": 0, "conduction_spin_splitting_meV": 0, "conduction_spin_splitting_coefficient_α_eV_Å": 0}, "ground_state": {"method": "r²SCAN+rVV10", "program": "dft", "energy_above_hull_meV_per_atom": 186, "magnetic_order": "none"}, "notes_on_the_results": {"notes": ["Without the coupling, neither edge is a threefold level that lies clear of the other bands, so no split-off energy is given.", "The remaining notes are on the crystal's structure and ground state.", "Its volume ends 7% smaller than in the measured structure from which it began. The calculation leaves out thermal and zero-point expansion."]}, "run_times": {"this_property": ["r²SCAN single point, 2 runs (60 atoms): 11 s (24 k-points) and 39 s (80 k-points) on 16 vCPUs (Intel Xeon).", "r²SCAN single point with band energies, 3 runs (60 atoms, 24 k-points): from 9 s (bands at 30 k-points) to 15 s (bands at 77 k-points) on 16 vCPUs (AMD EPYC), summing to 36 s.", "r²SCAN+SOC single point with band energies (60 atoms, 24 k-points, with a search for the band edges over many further k-points): 25 s on 16 vCPUs (Intel Xeon).", "Together these used 30 vCPU-minutes."]}}